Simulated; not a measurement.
{"formula": "Al(SH)S", "space_group": "Pm", "property": "refractive index and optical absorption", "method": {"name": "r²SCAN+rVV10 by independent particles, moved to HSE06's gap, without excitons, local fields, phonons or spin–orbit coupling", "program": "dft", "known_error": "In our tests on 54 crystals with direct gaps over 1.2 eV, it missed the refractive index measured below the gap by 3% on average, while Abbe numbers were about a quarter too high, and absorption near the edge was often only half the measured."}, "notes": ["Local fields would lower the index and the absorption most for light polarised perpendicular to its chains.", "The remaining notes are on the crystal's structure and ground state.", "The gap in r²SCAN+rVV10 is typically 20 to 30% too narrow, by our tests."], "values": {"refractive_index_at_long_wavelengths": 2.03, "electronic_permittivity": 4.1, "refractive_index_at_589_nm": 2.08, "refractive_index_at_589_nm_by_polarisation": {"along b": 2.06, "at 38° from a": 2.09, "at 38° from c": 2.09}, "birefringence_at_long_wavelengths": 0.029, "birefringence_at_589_nm": 0.036, "abbe_number": 27, "onset_of_direct_absorption_at_1_per_μm_eV": 4.91, "onset_above_band_gap_eV": 0.27, "onset_of_direct_absorption_at_10_per_μm_eV": 5.44, "direct_absorption_at_589_nm_per_μm": 0, "efficiency_of_an_ideal_solar_cell_0.5_μm_thick_by_direct_absorption_percent": 0.0}, "structure": {"cell": {"a": 5.156, "b": 5.856, "c": 5.126, "beta": 89.88}, "sites": [["Al", "2c", 0, 0.2499, 0], ["H", "1a", 0.0912, 0, 0.555], ["H", "1b", 0.4557, 0.5, 0.0504], ["S", "1a", 0.2622, 0, 0.7637], ["S", "1a", 0.787, 0, 0.2449], ["S", "1b", 0.2613, 0.5, 0.2379], ["S", "1b", 0.7827, 0.5, 0.7608]], "relaxed_in": "r²SCAN+rVV10", "starting_structure": "a calculated one from the Open Quantum Materials Database"}, "ground_state": {"method": "r²SCAN+rVV10", "program": "dft", "energy_above_hull_meV_per_atom": 46, "magnetic_order": "none"}, "notes_on_the_results": {"notes": ["Every transition is moved up by 0.66 eV, which makes the least direct gap 4.85 eV, as in HSE06. The band gap in HSE06 is 4.64 eV, and without phonons nothing is absorbed between the two.", "The transition across r²SCAN+rVV10's least direct gap, at Γ, is weak: its Kane energy 2|p|²/m is 0.72 eV, as a mean over polarisations. The first transition at that point whose mean Kane energy is 1 eV or more lies 0.52 eV higher.", "Some polarisation reaches 1 per μm at 4.86 eV, and at 5.17 eV all of them do, a spread of 0.31 eV. The first polarisation lies at 33° from c and the last along b, 90° apart.", "Up to 12 eV, the mean ε₂, smoothed by 0.1 eV, has a peak of 9.5 at 7.8 eV.", "The onsets share the error of HSE06's gap. In our tests on crystals other than halides to which it gave 4 to 6 eV, HSE06 missed 14 measured band gaps by 0.4 eV on average, nearly always too narrow, and 28 edges of absorption by as much, either way."]}, "run_times": {"this_property": ["HSE06 single point with band energies (8 atoms, 36 k-points, bands at 4 k-points): 9 s on 16 vCPUs (Intel Xeon).", "r²SCAN+rVV10 single point with independent-particle optics (8 atoms, 96 k-points, 48-point k-mesh for the optics, 47 bands, k·p interpolation between the k-points): 46 s on 4 vCPUs (Intel Xeon).", "r²SCAN+rVV10 single point with independent-particle optics (8 atoms, 96 k-points, 1 k-point for the optics, 17 empty bands): 22 s on 4 vCPUs (Intel Xeon).", "Together these used 6.9 vCPU-minutes."]}}